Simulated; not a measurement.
{"formula": "KLuW2O8", "space_group": "C2/c", "property": "the electronic and static permittivities, Born charges and optical vibrations at Γ", "method": {"name": "the dielectric response, starting from the crystal as relaxed in HSE06+D3", "program": "our DFT code", "run_in": "HSE06+D3", "by_quantity": ["birefringence: HSE06+D3, of the electrons alone, at long wavelengths; in size", "refractive index: HSE06+D3, of the electrons alone, at long wavelengths"], "in_general": "Perturbation theory gives the electronic permittivity and, except in most magnets, the Born charges. Where it can't take the ground state's functional, another stands in. Harmonic vibrations give the ions' part. Against measurements, r²SCAN's electronic permittivity was typically 5% off (HSE06's 2%), at worst 31% high or 66% low, and the top frequency 3%. Across 120 crystals, r²SCAN's static permittivity was typically 4% off below 20, and 21% above. Our DFT code gives the electrons' response and force constants. A repeat uses VASP. Our own scripts take slopes where runs give only forces or Berry phases, impose symmetry and sum rules, find the modes, and apply Gonze and Lee's formulas.", "caveats": ["Our DFT code calculated the response to a field and the vibrations at Γ by perturbation theory in HSE06+D3, for the relaxed crystal. The force constants come from a coarser k-mesh than usual, and are corrected by the change that r²SCAN shows between the two. The field's k-mesh was a little too coarse. So the response is corrected by two thirds of the change that r²SCAN shows from that mesh to a converged one, since HSE06's electronic permittivity changed by about that share in our tests.", "Those differ slightly, which adds to the error of any difference between the runs, and can by itself fail a check."]}, "structure": {"cell": {"a": 10.54, "b": 10.195, "c": 7.417, "beta": 130.75}, "sites": [["K", "4e", 0, 0.2021, 0.25], ["Lu", "4e", 0, 0.7727, 0.25], ["W", "8f", 0.1981, 0.5, 0.2351], ["O", "8f", 0.0223, 0.3905, 0.9686], ["O", "8f", 0.1247, 0.0838, 0.6871], ["O", "8f", 0.1924, 0.4244, 0.4462], ["O", "8f", 0.2216, 0.1583, 0.1227]], "relaxed_in": "HSE06+D3", "starting_structure": "a measured one from the Crystallography Open Database"}, "values": {"electronic_permittivity": 3.93, "static_permittivity": 12.6, "refractive_index": 1.983, "birefringence": 0.079, "lowest_optical_vibration_at_Γ_in_cm⁻¹": 66, "highest_vibration_at_Γ_without_the_longitudinal_shift_in_cm⁻¹": 975, "highest_vibration_at_Γ_with_the_longitudinal_shift_in_cm⁻¹": 979}, "notes_on_the_results": {"notes": ["Our DFT code calculated the response to a field and the vibrations at Γ by perturbation theory in HSE06+D3, for the relaxed crystal. The force constants come from a coarser k-mesh than usual, and are corrected by the change that r²SCAN shows between the two. The field's k-mesh was a little too coarse. So the response is corrected by two thirds of the change that r²SCAN shows from that mesh to a converged one, since HSE06's electronic permittivity changed by about that share in our tests. Uncorrected, its mean is 3.89.", "Electronic permittivity ε∞, with the ions held: 3.78 along b, and from 3.93 to 4.09 in the plane of a and c, with a mean of 3.93. Well below the gap and above the vibrations, the mean gives a refractive index of 1.983, and the birefringence is 0.079.", "Born charges in e, as means over directions, with their range over an element's sites: K +1.25, Lu +4.58, W +5.95, O −2.41 to −2.13.", "Static permittivity, with the ions free and the cell held: 11.1 along b, and from 11.5 to 15.3 in the plane of a and c, with a mean of 12.6. Of the 8.69 that the ions add to the mean, 1.52 comes from the vibration at 267 cm⁻¹ (kinetic energy 87% O and 12% W), 1.04 from that at 161 cm⁻¹ (48% K, 22% W, 16% Lu and 14% O) and 0.75 from that at 144 cm⁻¹ (68% K, 13% W and 12% Lu). The lowest vibration that adds 0.1 or more is at 102 cm⁻¹ (48% W, 38% Lu and 11% O), and adds 0.19. The polar vibrations' mean frequency, weighted by what each adds and taken over inverse squares, is 192 cm⁻¹.", "Optical vibrations at Γ, without the longitudinal shift, run from 66 to 975 cm⁻¹, and number 69. The lowest one's kinetic energy is 56% Lu and 36% W, and the highest one's 97% O. With the field that a long polar wave brings, the highest frequency in any direction is 979 cm⁻¹."]}, "run_times": {"this_calculation": ["Our DFT code, HSE06+D3 DFPT Γ-point phonons with their ground state (24 atoms, 16 k-points): 10 min on 16 vCPUs (AMD EPYC).", "Our DFT code, r²SCAN DFPT Γ-point phonons with their ground state, 2 runs (24 atoms): 23 s (16 k-points) and 42 s (32 k-points) on 16 vCPUs.", "Our DFT code, HSE06 single point (24 atoms, 2×2×2 k-mesh): 21 s on 16 vCPUs (Intel Xeon).", "Our DFT code, HSE06 DFPT permittivity and Born charges with their ground state (24 atoms, 2×2×2 k-mesh): 6.2 min on 16 vCPUs (AMD EPYC).", "Our DFT code, r²SCAN DFPT permittivity and Born charges with their ground state (24 atoms, 2×2×2 k-mesh): 1.8 min on 16 vCPUs (Intel Xeon).", "Our DFT code, r²SCAN DFPT permittivity and Born charges with their ground state (24 atoms, 32 k-points, further k-points of its own for the field's response): 22 s on 16 vCPUs (Intel Xeon).", "Together these used 5.3 vCPU-hours."]}}